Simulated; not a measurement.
{"formula": "Ga4AsP3", "space_group": "P-43m", "property": "point defect", "of": {"defect": "As on P's site"}, "method": {"name": "HSE06 supercell at one k-point, with the atoms held where r²SCAN left them after a search in PBEsol, and corrected for its size", "program": "VASP 6.6.1, with our DFT code for the band gap and the permittivities, and pydefect 0.10.1 for the correction", "known_error": "This sort of defect wasn't checked systematically, but donors' levels deeper than 0.1 eV were 0.3 eV from measured ones on average, and anion vacancies' 0.5 eV."}, "notes": ["Charges from +2 to −2 were calculated, in a supercell of 48 atoms whose images lie 9.5 Å apart. There, at one mean-value k-point, away from Γ, VASP relaxed twelve defect structures with PBEsol, and then, with r²SCAN, the best at each charge that the defect held. A relaxation stops, often at its first step in the second functional, once it is predicted to gain under 4 meV more in the first or 8 meV in the second, and that gain is counted. One that runs out of steps may have up to 50 meV left. The size correction (after Kumagai and Oba) uses a static permittivity of 11.8.", "VASP then ran HSE06 on one of the defect's structures and on the perfect cell, with the atoms held. Those are the states that were stable in r²SCAN or might become so, and the hybrid hasn't tested any other charge. The valence-band top is the perfect cell's highest level, moved by r²SCAN's step from its k-point to the true top, and the gap of 1.9 eV is HSE06's by our DFT code.", "An electron that might trap itself beside it wasn't sought. Only the nearest neighbours are listed, so longer bonds may be left out.", "The remaining notes are on the crystal's structure and ground state.", "The gap in r²SCAN is typically 20 to 30% too narrow, by our tests."], "structure": {"cell": {"a": 5.505}, "sites": [["Ga", "4e", 0.2542, 0.2542, 0.2542], ["As", "1a", 0, 0, 0], ["P", "3c", 0, 0.5, 0.5]], "relaxed_in": "r²SCAN", "starting_structure": "an ordered model of a disordered alloy, made by putting other elements into a structure from the Materials Project or the Crystallography Open Database and relaxing it with the learned potential PET-OMat"}, "values": {"host_band_gap_eV": 1.94, "stable_charges": [0], "transition_levels": []}, "ground_state": {"method": "r²SCAN", "program": "our DFT code", "energy_above_hull_meV_per_atom": 6, "magnetic_order": "none"}, "notes_on_the_results": {"notes": ["The defect is neutral at every Fermi level, with no level found in the gap. No positive state was found to be stable in the gap. No negative state was found to be stable in the gap.", "Counting from the valence-band top, the study from r²SCAN's energies, in the same gap, has no level in the gap.", "At a charge of 0, it has 4 Ga at 2.43 Å, where P had 4 Ga at 2.37 Å."]}, "run_times": {"this_property": ["Our DFT code, r²SCAN single point (8 atoms, 54 k-points): 8 s on 4 vCPUs (AMD EPYC).", "Our DFT code, HSE06 single point with band energies (8 atoms, 54 k-points, bands at 1 k-point): 14 s on 16 vCPUs (AMD EPYC).", "Our DFT code, r²SCAN single point with band energies (8 atoms, 108 k-points, bands at 4 k-points): 9 s on 4 vCPUs (AMD EPYC).", "Our DFT code, r²SCAN DFPT Γ-point phonons, permittivity and Born charges with their ground state (8 atoms, 5×5×5 k-mesh, 7×7×7 k-mesh for the density and further k-points of its own for the field's response): 32 s on 16 vCPUs (AMD EPYC).", "pydefect, finite-size charge corrections, 12 runs: 2 s each on 4 vCPUs (AMD EPYC), summing to 24 s.", "Its runs, timed or not, include those on the perfect crystal, and the semilocal search for the defect's structures."]}}